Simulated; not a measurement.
{"formula": "BaMgSn", "space_group": "P6_3/mmc", "property": "refractive index and optical absorption", "method": {"name": "r²SCAN by independent particles, moved to HSE06's gap, without excitons, local fields, phonons or spin–orbit coupling", "program": "dft", "known_error": "In our test on PbTe, whose gap spin–orbit coupling nearly closes, this method falsely made it a solar cell of 28% efficiency."}, "caution": "Some of these results are doubtful; see the notes after them.", "values": {"refractive_index_at_long_wavelengths": 4.28, "electronic_permittivity": 18.3, "refractive_index_at_589_nm": 3.19, "refractive_index_at_589_nm_by_polarisation": {"across c": 3.4, "along c": 2.86}, "birefringence_at_long_wavelengths": 0.012, "birefringence_at_589_nm": 0.535, "abbe_number": null, "onset_of_direct_absorption_at_1_per_μm_eV": 0.56, "onset_above_band_gap_eV": 0.43, "onset_of_direct_absorption_at_10_per_μm_eV": 1.08, "direct_absorption_at_589_nm_per_μm": 61, "efficiency_of_an_ideal_solar_cell_0.5_μm_thick_by_direct_absorption_percent": 0.3}, "structure": {"cell": {"a": 4.999, "c": 9.709}, "sites": [["Ba", "2a", 0, 0, 0], ["Mg", "2c", "1/3", "2/3", 0.25], ["Sn", "2d", "1/3", "2/3", 0.75]], "relaxed_in": "r²SCAN", "starting_structure": "a calculated one from the Alexandria database"}, "ground_state": {"method": "r²SCAN", "program": "dft", "energy_above_hull_meV_per_atom": 66, "magnetic_order": "none"}, "notes_on_the_results": {"notes": ["Spin–orbit coupling takes much of HSE06's gap, so this spectrum, which lacks it, may be far from the real one.", "Every transition is moved up by 0.03 eV, which makes the least direct gap 0.52 eV, as in HSE06. The band gap in HSE06 is 0.13 eV, and without phonons nothing is absorbed between the two.", "The transition across r²SCAN's least direct gap, at Γ, is allowed: its Kane energy 2|p|²/m is 3.94 eV, as a mean over polarisations (0.42 across c and 11 along c). That is summed over the 3 transitions within about 0.03 eV of the lowest.", "Some polarisation reaches 1 per μm at 0.53 eV, and at 0.97 eV all of them do, a spread of 0.45 eV. By axis, it is first reached at 0.97 eV across c and 0.53 eV along c.", "Up to 8 eV, the mean ε₂, smoothed by 0.1 eV, has peaks of 28 at 1.5 eV and 13 at 2.9 eV.", "Light of 589 nm lies above the direct gap, so the index there is the real part of a complex one, which we haven't tested and which can change fast with the wavelength. The mean index doesn't rise from 656 nm to 486, where it is 3.28 and 2.63, so it has no Abbe number.", "Sunlight (AM1.5G) offers 69.0 mA/cm² above the band gap of 0.13 eV, of which a film 500 nm thick on a mirror, with no reflection at its front, absorbs 63.9 by direct transitions. With only the radiative loss of a perfect absorber with that gap, a film's efficiency would be 0.3%.", "Spin–orbit coupling, which is left out, leaves little or no band gap, and may move the onsets too. A solar cell's efficiency could be far from this one.", "The onsets share the error of HSE06's gap. In our tests on 27 semiconductors to which it gave under 1 eV, HSE06 missed the measured gap by 0.2 eV on average.", "The remaining notes are on the crystal's structure and ground state.", "The crystal lies 66 meV per atom above another structure of this formula, in space group P4/nmm.", "In r²SCAN, a gap as narrow as this crystal's is often half the real one, or less."]}, "run_times": {"this_property": ["HSE06 single point with band energies, 2 runs (6 atoms, 108 k-points): 19 s (bands at 3 k-points) and 20 s (bands at 2 k-points) on 16 vCPUs (Intel Xeon).", "r²SCAN single point with independent-particle optics (6 atoms, 405 k-points, 81 bands, k·p interpolation between the k-points): 62 s on 4 vCPUs (Intel Xeon).", "r²SCAN single point with independent-particle optics (6 atoms, 405 k-points, 1 k-point for the optics, 19 empty bands): 19 s on 4 vCPUs (Intel Xeon).", "Together these used 16 vCPU-minutes."]}}